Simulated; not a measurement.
{"formula": "Sc4SiCBi", "space_group": "Cmcm", "property": "relaxed structure and formation energy", "method": {"name": "r²SCAN", "program": "our DFT code", "known_error": "On alloys and other crystals with few anions or none in our tests, it missed measured formation enthalpies by 0.05 eV per atom and volumes by 1.5% on average. Its competing phases and elements may have used any of our builds. Put on one zero, their energies agreed within 0.13 meV per atom in nine of ten, but about one magnetic run in fifty ended in another state."}, "notes": ["A learned potential took the relaxation's first steps, and DFT finished it. No distortion of lower symmetry was looked for, except any that an order of spins or orbitals brings, so the crystal may be unstable against one.", "The values with spin–orbit coupling rest on a further run, with no atom moved. All the others leave it out. In our tests on six compounds, our DFT code and VASP differed by 0.01 eV per atom on average in the coupling's effect on the formation energy.", "The hull is built from a list of measured and predicted phases of these elements, in the same method. Most of those were relaxed by a learned potential and then loosely by DFT, which in a few left the potential's cell as it was.", "In our tests the cohesive energies of 22 transition metals missed by 0.4 eV per atom on average, and a compound carries its elements' errors in proportion.", "Without spin–orbit coupling, which lowers free atoms of Tl, Pb, Bi and Po, the cohesive energy is too high.", "The states at the Fermi level are averaged over about 0.1 eV.", "A label such as Sc1 counts that element's sites, in the structure's order.", "Our list of phases has no other structure of this formula, so none was compared."], "structure": {"cell": {"a": 6.236, "b": 14.572, "c": 6.252}, "sites": [["Sc", "4c", 0, 0.0869, 0.25], ["Sc", "4c", 0, 0.4002, 0.25], ["Sc", "8d", 0.25, 0.25, 0], ["Si", "4c", 0, 0.8867, 0.25], ["C", "4c", 0, 0.2459, 0.25], ["Bi", "4c", 0, 0.6011, 0.25]], "relaxed_in": "r²SCAN", "before_relaxation": {"source": "a calculated one from the Alexandria database", "space_group": "Cmcm", "cell": {"a": 6.255, "b": 14.618, "c": 6.268}, "sites": [["Sc", "4c", 0, 0.0868, 0.25], ["Sc", "4c", 0, 0.3995, 0.25], ["Sc", "8d", 0.25, 0.25, 0], ["Si", "4c", 0, 0.8861, 0.25], ["C", "4c", 0, 0.2452, 0.25], ["Bi", "4c", 0, 0.6004, 0.25]]}}, "values": {"formation_energy_eV_per_atom": -0.779, "energy_above_hull_meV_per_atom": 38, "cohesive_energy_eV_per_atom": 5.16, "band_gap_eV": 0.0, "states_at_fermi_level_per_eV_per_atom": 0.69, "unenhanced_sommerfeld_coefficient_mJ_per_K2_per_mol_of_atoms": 1.63, "density_g_per_cm3": 5.01, "volume_Å3_per_atom": 20.29, "magnetic_order": "none", "formation_energy_with_spin_orbit_eV_per_atom": -0.767, "band_gap_with_spin_orbit_eV": 0.0, "states_at_fermi_level_with_spin_orbit_per_eV_per_atom": 0.7, "dimensions_of_bonding": 3, "is_polar": false, "nearest_neighbours_Å": {"Sc–C": 2.21, "Sc–Si": 2.92, "Sc–Bi": 2.93}, "neighbours": {"Sc1": "1 C at 2.32 Å, 3 Si (1 at 2.92 and 2 at 3.15 Å), 2 Bi at 3.12 Å and 4 Sc at 3.24 Å", "Sc2": "1 C at 2.25 Å, 3 Bi (1 at 2.93 and 2 at 3.13 Å), 4 Sc at 3.11 Å and 2 Si at 3.12 Å", "Sc3": "2 C at 2.21 Å (180° apart), 2 Si at 2.97 Å, 2 Bi at 3.10 Å and 8 Sc at 3.11 to 3.24 Å", "Si": "9 Sc at 2.92 to 3.15 Å", "C": "6 Sc (4 at 2.21, 1 at 2.25 and 1 at 2.32 Å) [CSc₆ octahedron]", "Bi": "9 Sc at 2.93 to 3.13 Å"}, "lowest_mixture_of_other_formulas": [{"formula": "Sc4CBi2", "space_group": "I4/mmm", "share_of_atoms": 0.5, "formation_energy_eV_per_atom": -0.828, "structure_is_from": "OQMD"}, {"formula": "Sc3SiC", "space_group": "Pm-3m", "share_of_atoms": 0.357, "formation_energy_eV_per_atom": -0.78, "structure_is_by_analogy": true}, {"formula": "ScSi", "space_group": "Cmcm", "share_of_atoms": 0.143, "formation_energy_eV_per_atom": -0.87, "structure_is_from": "the Materials Project"}], "energy_above_that_mixture_meV_per_atom": 38}, "notes_on_the_results": {"notes": ["The formation energy is relative to hcp Sc (ferromagnetic in r²SCAN, unlike the real metal; the moments lower that metal by about 40 meV per Sc atom), diamond Si, graphite and rhombohedral Bi.", "No lower state came from starting with parallel or opposed spins. The first, coarse run had moments, which died in the relaxation."]}, "run_times": {"relaxation_and_ground_state": ["The learned potential PET-MAD, first guess at the structure, which DFT may not use (14 atoms): 15 s on 4 vCPUs (AMD EPYC).", "Our DFT code, r²SCAN single point, 2 runs (14 atoms): 13 s (120 k-points, light settings) and 16 s (36 k-points, spin-polarised) on 4 vCPUs (AMD EPYC).", "Our DFT code, r²SCAN single point, 9 runs: from 9 s (14 atoms, 120 k-points, spin-polarised, light settings) to 25 s (28 atoms, 60 k-points, spin-polarised, light settings) on 16 vCPUs (AMD EPYC), summing to 2.0 min.", "Our DFT code, r²SCAN relaxation, 2 runs (14 atoms, 144 k-points, spin-polarised, 5 steps): 22 to 27 s each on 16 vCPUs (AMD EPYC).", "Our DFT code, r²SCAN single point with band energies (14 atoms, 160 k-points, bands at 166 k-points): 13 s on 16 vCPUs (AMD EPYC).", "Our DFT code, r²SCAN single point with density of states (14 atoms, 72 k-points, 576-point k-mesh for the density of states): 12 s on 16 vCPUs (AMD EPYC).", "Our DFT code, r²SCAN+SOC single point with density of states (14 atoms, 72 k-points, 576-point k-mesh for the density of states): 37 s on 16 vCPUs (AMD EPYC).", "Together these used 65 vCPU-minutes."]}}